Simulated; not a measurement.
{"series": "abstraction by a radical, as the reaction changes (crystal: Si; face: (001)-2×1; cover of the other sites: H; at a surface Si atom)", "what_changes": "the reaction", "about": "These values are gathered from the members' own records, and the series may have further members that aren't given here. A pair of members is compared in the methods that have both. The methods disagree on it if two put it in opposite orders, each by more than any stated margin, and it's otherwise too close to tell if one is within that margin. Signs are counted likewise. A percentage is null where the mean size is within the margin. Agreement between methods doesn't show that they're right.", "quantities": [{"quantity": "the largest rise on the whole way from the reactants to the products, any desorption included, in eV", "methods_and_checks": ["Plane-wave PAW DFT on slabs in the DFT code, with no zero-point terms. A learned potential proposed the structures, r²SCAN+rVV10 converged them, and any other method is a single point on those. This sort of step missed our check against measurements. Against 3 measured activation energies for an H atom to take hydrogen from silicon or diamond, with zero-point terms added and the lowest of our mechanisms for each, r²SCAN+rVV10 was off by 0.15 eV on average (131% of their mean size), and too low in each. Most of that error is diamond's, as silicon has almost no barrier. RPBE has no dispersion term, so can put a state that dispersion binds, as it does a large adsorbed molecule, far too high. The methods' agreement is therefore also counted without it. A value “on a cluster” is a hybrid's on the slab, corrected to the named method on a cluster that is cut from it, and so isn't independent of that hybrid's."], "members": [{"member": "Cl(g) + H* → HCl(g)", "note": "A path with no barrier was found. The rise from the adsorbed complex is unknown."}, {"member": "H(g) + H* → H₂(g)", "note": "No saddle was found.", "r²SCAN+rVV10": 0.0}, {"member": "SiH₃(g) + H* → SiH₄(g)", "note": "Its own record lists a doubt.", "r²SCAN+rVV10": 0.22, "CCSD(T) on a cluster": 0.28, "HSE06-D3(BJ)": 0.34, "rev-vdW-DF2": 0.23, "RPBE": 0.17, "ωB97M-V": 0.3}]}, {"quantity": "the adsorption energy, in eV", "methods_and_checks": ["Plane-wave PAW DFT on slabs in the DFT code, with no zero-point terms. A learned potential proposed the structures, r²SCAN+rVV10 converged them, and any other method is a single point on those. This sort of step missed our check against measurements. Against 3 measured activation energies for an H atom to take hydrogen from silicon or diamond, with zero-point terms added and the lowest of our mechanisms for each, r²SCAN+rVV10 was off by 0.15 eV on average (131% of their mean size), and too low in each. Most of that error is diamond's, as silicon has almost no barrier. RPBE has no dispersion term, so can put a state that dispersion binds, as it does a large adsorbed molecule, far too high. The methods' agreement is therefore also counted without it. A value “on a cluster” is a hybrid's on the slab, corrected to the named method on a cluster that is cut from it, and so isn't independent of that hybrid's."], "members": [{"member": "Cl(g) + H* → HCl(g)", "note": "Its own record lists a doubt. In its adsorbed state the surface is already a radical, so the gas has begun to react.", "r²SCAN+rVV10": -1.78, "HSE06-D3(BJ)": -1.79, "rev-vdW-DF2": -1.81, "RPBE": -1.28, "ωB97M-V on a cluster": -1.75}, {"member": "SiH₃(g) + H* → SiH₄(g)", "note": "Its own record lists a doubt.", "r²SCAN+rVV10": -0.2, "CCSD(T) on a cluster": -0.26, "HSE06-D3(BJ)": -0.34, "rev-vdW-DF2": -0.22, "RPBE": 0.17, "ωB97M-V": -0.27}], "agreement": {"margin": 0.03, "all methods but RPBE and ωB97M-V on a cluster and CCSD(T) on a cluster": {"on_each_member's_sign": {"agree": 2, "disagree": 0}, "on_each_pair's_order": {"agree": 1, "disagree": 0}}, "all methods": {"on_each_member's_sign": {"agree": 1, "disagree": 1}, "on_each_pair's_order": {"agree": 1, "disagree": 0}}, "HSE06-D3(BJ) against r²SCAN+rVV10": {"on_each_member's_sign": {"agree": 2, "disagree": 0}, "on_each_pair's_order": {"agree": 1, "disagree": 0}, "mean_difference": -0.075, "mean_absolute_difference_as_percent_of_the_mean_size": 7.6, "mean_absolute_difference_in_changes_between_members_as_percent_of_their_mean_size": 8.2}, "rev-vdW-DF2 against r²SCAN+rVV10": {"on_each_member's_sign": {"agree": 2, "disagree": 0}, "on_each_pair's_order": {"agree": 1, "disagree": 0}, "mean_difference": -0.025, "mean_absolute_difference_as_percent_of_the_mean_size": 2.5, "mean_absolute_difference_in_changes_between_members_as_percent_of_their_mean_size": 0.6}, "RPBE against r²SCAN+rVV10": {"on_each_member's_sign": {"agree": 1, "disagree": 1}, "on_each_pair's_order": {"agree": 1, "disagree": 0}, "mean_difference": 0.435, "mean_absolute_difference_as_percent_of_the_mean_size": 43.9, "mean_absolute_difference_in_changes_between_members_as_percent_of_their_mean_size": 8.2}}}, {"quantity": "the reaction energy, in eV", "methods_and_checks": ["Plane-wave PAW DFT on slabs in the DFT code, with no zero-point terms. A learned potential proposed the structures, r²SCAN+rVV10 converged them, and any other method is a single point on those. This sort of step missed our check against measurements. Against 3 measured activation energies for an H atom to take hydrogen from silicon or diamond, with zero-point terms added and the lowest of our mechanisms for each, r²SCAN+rVV10 was off by 0.15 eV on average (131% of their mean size), and too low in each. Most of that error is diamond's, as silicon has almost no barrier. RPBE has no dispersion term, so can put a state that dispersion binds, as it does a large adsorbed molecule, far too high. The methods' agreement is therefore also counted without it. A value “on a cluster” is a hybrid's on the slab, corrected to the named method on a cluster that is cut from it, and so isn't independent of that hybrid's."], "members": [{"member": "Cl(g) + H* → HCl(g)", "note": "Its own record lists a doubt.", "r²SCAN+rVV10": -1.1, "HSE06-D3(BJ)": -1.11, "rev-vdW-DF2": -1.13, "RPBE": -1.13, "ωB97M-V on a cluster": -0.99}, {"member": "H(g) + H* → H₂(g)", "r²SCAN+rVV10": -1.16, "CCSD(T) on a cluster": -1.04, "HSE06-D3(BJ)": -1.08, "rev-vdW-DF2": -1.28, "RPBE": -1.22, "ωB97M-V": -0.99}, {"member": "SiH₃(g) + H* → SiH₄(g)", "note": "Its own record lists a doubt.", "r²SCAN+rVV10": -0.49, "CCSD(T) on a cluster": -0.47, "HSE06-D3(BJ)": -0.54, "rev-vdW-DF2": -0.53, "RPBE": -0.53, "ωB97M-V": -0.48}], "agreement": {"margin": 0.03, "all methods but RPBE and ωB97M-V on a cluster and CCSD(T) on a cluster": {"on_each_member's_sign": {"agree": 3, "disagree": 0}, "on_each_pair's_order": {"agree": 2, "disagree": 0, "too_close_to_tell": 1}}, "all methods": {"on_each_member's_sign": {"agree": 3, "disagree": 0}, "on_each_pair's_order": {"agree": 2, "disagree": 0, "too_close_to_tell": 1}}, "HSE06-D3(BJ) against r²SCAN+rVV10": {"on_each_member's_sign": {"agree": 3, "disagree": 0}, "on_each_pair's_order": {"agree": 2, "disagree": 0, "too_close_to_tell": 1}, "mean_difference": 0.00667, "mean_absolute_difference_as_percent_of_the_mean_size": 5.1, "mean_absolute_difference_in_changes_between_members_as_percent_of_their_mean_size": 19.4}, "rev-vdW-DF2 against r²SCAN+rVV10": {"on_each_member's_sign": {"agree": 3, "disagree": 0}, "on_each_pair's_order": {"agree": 3, "disagree": 0}, "mean_difference": -0.0633, "mean_absolute_difference_as_percent_of_the_mean_size": 6.9, "mean_absolute_difference_in_changes_between_members_as_percent_of_their_mean_size": 13.4}, "ωB97M-V against r²SCAN+rVV10": {"on_each_member's_sign": {"agree": 2, "disagree": 0}, "on_each_pair's_order": {"agree": 1, "disagree": 0}, "mean_difference": 0.09, "mean_absolute_difference_as_percent_of_the_mean_size": 10.9, "mean_absolute_difference_in_changes_between_members_as_percent_of_their_mean_size": 23.9}, "RPBE against r²SCAN+rVV10": {"on_each_member's_sign": {"agree": 3, "disagree": 0}, "on_each_pair's_order": {"agree": 3, "disagree": 0}, "mean_difference": -0.0433, "mean_absolute_difference_as_percent_of_the_mean_size": 4.7, "mean_absolute_difference_in_changes_between_members_as_percent_of_their_mean_size": 4.5}, "CCSD(T) on a cluster against r²SCAN+rVV10": {"on_each_member's_sign": {"agree": 2, "disagree": 0}, "on_each_pair's_order": {"agree": 1, "disagree": 0}, "mean_difference": 0.07, "mean_absolute_difference_as_percent_of_the_mean_size": 8.5, "mean_absolute_difference_in_changes_between_members_as_percent_of_their_mean_size": 14.9}}}]}